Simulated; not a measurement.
{"formula": "VW2Te2Se4", "space_group": "P3m1", "property": "band gap", "method": {"name": "HSE06, without phonons or spin–orbit coupling", "program": "dft", "known_error": "In our tests on 44 magnetic insulators of 3d metals, HSE06 missed the measured gap, mostly an edge of absorption, by 0.7 eV on average, and was usually too wide."}, "notes": ["The least direct gap is taken within one spin.", "Spin–orbit coupling, which is left out, may narrow or close this gap.", "In our tests on 257 tellurides, it took 0.2 eV off the gap in the median, and up to 0.6.", "HSE06's band edges were sought on its k-mesh, at points where the ground state's bands lie at or near their edges, and where its own levels pointed to a narrower gap. So a place that symmetry doesn't fix is usually taken from those bands, and is only rough.", "HSE06 can open a false gap in a magnetic chalcogenide, pnictide or intermetallic compound of V, Cr, Fe, Co or Ni that is really a metal, or make a real gap far too wide: in one of our tests three times the measured one.", "HSE06 with spin–orbit coupling isn't set up here for magnets.", "Coordinates of k are in the reciprocal axes of the conventional cell.", "The remaining notes are on the crystal's structure and ground state.", "r²SCAN+rVV10 can give a metal moments that are too large, or that the real one lacks, and can choose the wrong order."], "caution": "The crystal's structure or ground state is in some doubt; see the notes after the results.", "structure": {"cell": {"a": 3.379, "c": 20.789}, "sites": [["V", "1a", 0, 0, 0], ["W", "1a", 0, 0, 0.3579], ["W", "1b", "1/3", "2/3", 0.6708], ["Te", "1b", "1/3", "2/3", 0.0867], ["Te", "1b", "1/3", "2/3", 0.9133], ["Se", "1a", 0, 0, 0.5921], ["Se", "1a", 0, 0, 0.7496], ["Se", "1b", "1/3", "2/3", 0.2791], ["Se", "1b", "1/3", "2/3", 0.4367]], "relaxed_in": "r²SCAN+rVV10", "starting_structure": "a calculated one from the Alexandria database"}, "values": {"band_gap_eV": 0.37, "gap_type": "indirect", "valence_top_at": "Γ", "conduction_bottom_at": "M", "least_direct_gap_eV": 0.76, "least_direct_gap_at": "near k = (0.45, 0, 0.11)", "band_gap_with_spin_orbit_eV": null}, "ground_state": {"method": "r²SCAN+rVV10", "program": "dft", "energy_above_hull_meV_per_atom": 97, "band_gap_eV": 0.0, "band_gap_with_spin_orbit_eV": 0.0, "magnetic_order": "ferromagnetic", "kind_of_order_is_decided_in_this_method": false}, "notes_on_the_results": {"notes": ["Both edges belong to the minority spin.", "The remaining notes are on the crystal's structure and ground state.", "The magnetic order is undecided, since the lowest states are too close to rank with confidence.", "The V ions lie on a symmetry axis and, by a rough count from the net moment, may have their d level partly filled, and no run started from a Jahn–Teller distortion that alternates from ion to ion. So r²SCAN+rVV10 could have missed a gap that needs such a distortion, or an order of the orbitals or charges.", "The ground state's bands, in r²SCAN+rVV10, touch or overlap only slightly, and that functional can close a real gap."]}, "run_times": {"this_property": ["HSE06 single point with band energies, 2 runs (9 atoms, 144 k-points, spin-polarised): 2.5 min (bands at 7 k-points) and 2.6 min (bands at 10 k-points) on 16 vCPUs (AMD EPYC).", "HSE06 single point with band energies (9 atoms, 144 k-points, bands at 7 k-points, spin-polarised): 1.7 min on 32 vCPUs (AMD EPYC).", "PBEsol+U single point (9 atoms, 25 k-points, spin-polarised): 19 s on 4 vCPUs (AMD EPYC).", "PBEsol+U search for the lowest filling of the orbitals (9 atoms, 25 k-points, spin-polarised, light settings): 2.0 min on 4 vCPUs (AMD EPYC).", "PBEsol+U single point, 3 runs (9 atoms, 25 k-points, spin-polarised): 8 to 23 s each on 4 vCPUs (AMD EPYC), summing to 44 s.", "Together these used 2.5 vCPU-hours."]}}